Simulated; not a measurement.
{"series": "Selective deposition: a molecule's loss from a layer of each inhibitor on hydroxylated monoclinic ZrO₂(-111), with 4.5 bridging OH per nm², by H₂O [water]", "what_changes": "the inhibitor", "about": "These values are gathered from the members' own records, and the series may have further members that aren't given here. A pair of members is compared in the methods that have both. The methods disagree on it if two put it in opposite orders, each by more than any stated margin, and it's otherwise too close to tell if one is within that margin. Signs are counted likewise. A percentage is null where the mean size is within the margin. Agreement between methods doesn't show that they're right.", "quantities": [{"quantity": "the energy of the fastest reaction's top, from the reactants, in eV", "methods_and_checks": ["Each member is the first loss from one small, full layer, of a molecule from its better-held half (or of the nearest pairs, for a disulfide). A molecule's going back as it came is left out of the losses by heat. Which sorts were searched depends on what lies near those molecules, such as a proton of the face's, so a difference between members may be their packings' doing. A lower path, or another reaction altogether, may exist. Plane-wave PAW DFT on slabs in the DFT code. Learned potentials proposed the structures, r²SCAN+rVV10 converged them, and any other method is a single point on those. Energies have no zero-point terms. The fastest of the searched reactions is taken for each member, by transition-state theory at 250 °C and 10 Pa, so its sort can change along the series. No rate can exceed the gas's collisions with a site. A star marks what is bound to the surface, and an amorphous face is one small patch, whose sites may not be typical. A product can fall back until its by-product leaves, or until a further step uses it up, which is assumed to take a second. An H atom that splits off an arriving molecule on a metal is assumed not to return. This method's transition states missed our check against measurements: r²SCAN+rVV10 put 18 of 19, mostly of small molecules on silicon and metals, lower against the gas than experiments do, and was off by 0.38 eV on average (76% of their mean size, or 3.7 decades in a rate at 250 °C), and rev-vdW-DF2 by 0.30 eV (59%). A second check judged r²SCAN+rVV10's mean errors by pass marks that we fixed beforehand. Its measurements are mostly of small molecules, and its desorptions mostly of weakly bound ones, near 200 K. The 55 free-energy barriers to desorption from metals were 22% off, mostly too high, which passes, but is no better than guessing one value for all (rev-vdW-DF2 was 30% off, mostly too low, and misses). Without Au and Ag r²SCAN+rVV10's error is 32%, which would miss. The 31 on bare oxides and graphite were 18% off, which passes (rev-vdW-DF2 was 29% off, and misses). The 20 prefactors of desorption were 1.5 decades off, mostly too high, which only just passes, but is no better than guessing one value for all. The 16 free-energy barriers to a first reaction on metals were 26% off, mostly too low, which misses (rev-vdW-DF2 was 26% off, mostly too low, and misses). The 14 free-energy barriers to a layer's decomposition on metals were 51% off, mostly too high, which misses, and is no better than guessing one value for all (rev-vdW-DF2 was 50% off, and misses). The worst was four times too high, in a perfect layer that left its fragments no free site, and 3 more layers gave no value. The 10 chances that a precursor reacts at a collision were 4.2 decades off, too high in 8, which misses, and is no better than guessing one value for all (rev-vdW-DF2 was 4.0 decades off, too high in 8, and misses). About half of those references are our estimates from the dose that saturates a face, whereas the calculation is for its best site. The 12 chances that H₂ or CH₄ reacts at a collision with a metal were 1.6 decades off, too high in 12, which passes (rev-vdW-DF2 was 1.0 decades off, too high in 10, and passes). The 43 full layers' densities were 27% off, which misses. On metals the outcome was right for 42 of 43 molecules that react on heating, and 18 of 27 that leave whole, which misses. Another 5 of its slowest cases hadn't ended. No rate was checked for a precursor of Mo, Ru or Hf, on a native oxide, or for any precursor on a layer. These are calculated steps on ideal slabs, and no forecast of whether or where a film grows, even where the methods agree. A rule that we built on such steps called 22 of 50 published cases of selective deposition rightly (44%), where always saying “no selectivity” gets 25."], "members": [{"member": "AcOH [acetic acid]", "note": "C₂H₃O₂* + H₂O → AcOH + OH*. A stretch of its way has no located saddle, and a higher one may lie there. Its saddle is very loose, or another motion's. In r²SCAN+rVV10 its products lie 0.99 eV above that top, which can matter more to its rate. The layer is crowded, in that its weakest molecule gains 0.8 eV less than a lone one in r²SCAN+rVV10. Any one molecule's loss can relieve that, so a fast loss may only thin the layer. ", "r²SCAN+rVV10": 0.17, "rev-vdW-DF2": 0.27, "optB88-vdW": 0.21, "HSE06-D3(BJ)": 0.26, "ωB97M-V": 0.2}, {"member": "BuPO₃H₂ [butylphosphonic acid]", "note": "C₄H₁₀O₃P* + H₂O → BuPO₃H₂ + OH*. A stretch of its way has no located saddle, and a higher one may lie there.", "rev-vdW-DF2": 0.35, "optB88-vdW": 0.34, "ωB97M-V": 0.5}, {"member": "BuSH [butanethiol]", "note": "C₄H₉S* + H₂O → BuSH + OH*. In r²SCAN+rVV10 its products lie 0.86 eV above that top, which can matter more to its rate. The layer is crowded, in that its weakest molecule gains 0.4 eV less than a lone one in r²SCAN+rVV10. Any one molecule's loss can relieve that, so a fast loss may only thin the layer. ", "r²SCAN+rVV10": -0.34, "rev-vdW-DF2": -0.22, "optB88-vdW": -0.27, "HSE06-D3(BJ)": -0.08, "ωB97M-V": -0.19}, {"member": "EtOH [ethanol]", "note": "C₂H₅O* + H₂O → EtOH + OH*. Another proposed path, which might be lower, came to nothing in DFT. Bonds other than its own changed too, and the energies include that. In r²SCAN+rVV10 its products lie 0.67 eV above that top, which can matter more to its rate. ", "r²SCAN+rVV10": -0.38, "rev-vdW-DF2": -0.27, "optB88-vdW": -0.28, "HSE06-D3(BJ)": -0.34, "ωB97M-V": -0.23}, {"member": "Hacac [acetylacetone (enol)]", "note": "C₅H₇O₂* + H₂O → Hacac + OH*. In r²SCAN+rVV10 its products lie 0.30 eV above that top, which can matter more to its rate. The layer is crowded, in that its weakest molecule gains 0.6 eV less than a lone one in r²SCAN+rVV10. Any one molecule's loss can relieve that, so a fast loss may only thin the layer.", "r²SCAN+rVV10": 0.65, "rev-vdW-DF2": 0.7, "optB88-vdW": 0.66, "HSE06-D3(BJ)": 0.82, "ωB97M-V": 0.74}, {"member": "SiMe₃(NMe₂) [(dimethylamino)trimethylsilane]", "note": "C₃H₉OSi* + H₂O → C₃H₁₀OSi + OH*. A stretch of its way has no located saddle, and a higher one may lie there. In r²SCAN+rVV10 its products lie 0.71 eV above that top, which can matter more to its rate. ", "r²SCAN+rVV10": 0.01, "rev-vdW-DF2": 0.15, "optB88-vdW": 0.13, "HSE06-D3(BJ)": 0.19, "ωB97M-V": 0.12}, {"member": "aniline", "note": "C₆H₆N* + H₂O → aniline + OH*. In r²SCAN+rVV10 its products lie 0.75 eV above that top, which can matter more to its rate. ", "r²SCAN+rVV10": -0.65, "rev-vdW-DF2": -0.5, "optB88-vdW": -0.55, "HSE06-D3(BJ)": -0.56, "ωB97M-V": -0.63}, {"member": "hexyne [3-hexyne]", "note": "C₆H₁₁O* + H₂O → C₆H₁₂O + OH*. In r²SCAN+rVV10 its products lie 0.47 eV above that top, which can matter more to its rate. The C₆H₁₂O that leaves is the enol. The ketone wasn't searched, and may leave sooner. ", "r²SCAN+rVV10": 0.27, "rev-vdW-DF2": 0.37, "optB88-vdW": 0.32, "HSE06-D3(BJ)": 0.4, "ωB97M-V": 0.34}]}, {"quantity": "the fastest reaction's barrier from the bound molecule, in eV", "methods_and_checks": ["Each member is the first loss from one small, full layer, of a molecule from its better-held half (or of the nearest pairs, for a disulfide). A molecule's going back as it came is left out of the losses by heat. Which sorts were searched depends on what lies near those molecules, such as a proton of the face's, so a difference between members may be their packings' doing. A lower path, or another reaction altogether, may exist. Plane-wave PAW DFT on slabs in the DFT code. Learned potentials proposed the structures, r²SCAN+rVV10 converged them, and any other method is a single point on those. Energies have no zero-point terms. The fastest of the searched reactions is taken for each member, by transition-state theory at 250 °C and 10 Pa, so its sort can change along the series. No rate can exceed the gas's collisions with a site. A star marks what is bound to the surface, and an amorphous face is one small patch, whose sites may not be typical. A product can fall back until its by-product leaves, or until a further step uses it up, which is assumed to take a second. An H atom that splits off an arriving molecule on a metal is assumed not to return. This method's transition states missed our check against measurements: r²SCAN+rVV10 put 18 of 19, mostly of small molecules on silicon and metals, lower against the gas than experiments do, and was off by 0.38 eV on average (76% of their mean size, or 3.7 decades in a rate at 250 °C), and rev-vdW-DF2 by 0.30 eV (59%). A second check judged r²SCAN+rVV10's mean errors by pass marks that we fixed beforehand. Its measurements are mostly of small molecules, and its desorptions mostly of weakly bound ones, near 200 K. The 55 free-energy barriers to desorption from metals were 22% off, mostly too high, which passes, but is no better than guessing one value for all (rev-vdW-DF2 was 30% off, mostly too low, and misses). Without Au and Ag r²SCAN+rVV10's error is 32%, which would miss. The 31 on bare oxides and graphite were 18% off, which passes (rev-vdW-DF2 was 29% off, and misses). The 20 prefactors of desorption were 1.5 decades off, mostly too high, which only just passes, but is no better than guessing one value for all. The 16 free-energy barriers to a first reaction on metals were 26% off, mostly too low, which misses (rev-vdW-DF2 was 26% off, mostly too low, and misses). The 14 free-energy barriers to a layer's decomposition on metals were 51% off, mostly too high, which misses, and is no better than guessing one value for all (rev-vdW-DF2 was 50% off, and misses). The worst was four times too high, in a perfect layer that left its fragments no free site, and 3 more layers gave no value. The 10 chances that a precursor reacts at a collision were 4.2 decades off, too high in 8, which misses, and is no better than guessing one value for all (rev-vdW-DF2 was 4.0 decades off, too high in 8, and misses). About half of those references are our estimates from the dose that saturates a face, whereas the calculation is for its best site. The 12 chances that H₂ or CH₄ reacts at a collision with a metal were 1.6 decades off, too high in 12, which passes (rev-vdW-DF2 was 1.0 decades off, too high in 10, and passes). The 43 full layers' densities were 27% off, which misses. On metals the outcome was right for 42 of 43 molecules that react on heating, and 18 of 27 that leave whole, which misses. Another 5 of its slowest cases hadn't ended. No rate was checked for a precursor of Mo, Ru or Hf, on a native oxide, or for any precursor on a layer. These are calculated steps on ideal slabs, and no forecast of whether or where a film grows, even where the methods agree. A rule that we built on such steps called 22 of 50 published cases of selective deposition rightly (44%), where always saying “no selectivity” gets 25."], "members": [{"member": "AcOH [acetic acid]", "note": "C₂H₃O₂* + H₂O → AcOH + OH*. A stretch of its way has no located saddle, and a higher one may lie there. Its saddle is very loose, or another motion's. In r²SCAN+rVV10 its products lie 0.99 eV above that top, which can matter more to its rate. The layer is crowded, in that its weakest molecule gains 0.8 eV less than a lone one in r²SCAN+rVV10. Any one molecule's loss can relieve that, so a fast loss may only thin the layer. ", "r²SCAN+rVV10": 1.4, "rev-vdW-DF2": 1.36, "optB88-vdW": 1.38, "HSE06-D3(BJ)": 1.39, "ωB97M-V": 1.44}, {"member": "BuPO₃H₂ [butylphosphonic acid]", "note": "C₄H₁₀O₃P* + H₂O → BuPO₃H₂ + OH*. A stretch of its way has no located saddle, and a higher one may lie there.", "rev-vdW-DF2": 0.71, "optB88-vdW": 0.78, "HSE06-D3(BJ)": 0.81, "ωB97M-V": 0.89}, {"member": "BuSH [butanethiol]", "note": "C₄H₉S* + H₂O → BuSH + OH*. In r²SCAN+rVV10 its products lie 0.86 eV above that top, which can matter more to its rate. The layer is crowded, in that its weakest molecule gains 0.4 eV less than a lone one in r²SCAN+rVV10. Any one molecule's loss can relieve that, so a fast loss may only thin the layer. ", "r²SCAN+rVV10": 0.58, "rev-vdW-DF2": 0.57, "optB88-vdW": 0.59, "HSE06-D3(BJ)": 0.78, "ωB97M-V": 0.74}, {"member": "EtOH [ethanol]", "note": "C₂H₅O* + H₂O → EtOH + OH*. Another proposed path, which might be lower, came to nothing in DFT. Bonds other than its own changed too, and the energies include that. In r²SCAN+rVV10 its products lie 0.67 eV above that top, which can matter more to its rate. ", "r²SCAN+rVV10": 0.9, "rev-vdW-DF2": 0.83, "optB88-vdW": 0.86, "HSE06-D3(BJ)": 0.84, "ωB97M-V": 1.0}, {"member": "Hacac [acetylacetone (enol)]", "note": "C₅H₇O₂* + H₂O → Hacac + OH*. In r²SCAN+rVV10 its products lie 0.30 eV above that top, which can matter more to its rate. The layer is crowded, in that its weakest molecule gains 0.6 eV less than a lone one in r²SCAN+rVV10. Any one molecule's loss can relieve that, so a fast loss may only thin the layer.", "r²SCAN+rVV10": 1.53, "rev-vdW-DF2": 1.43, "optB88-vdW": 1.44, "ωB97M-V": 1.58}, {"member": "SiMe₃(NMe₂) [(dimethylamino)trimethylsilane]", "note": "C₃H₉OSi* + H₂O → C₃H₁₀OSi + OH*. A stretch of its way has no located saddle, and a higher one may lie there. In r²SCAN+rVV10 its products lie 0.71 eV above that top, which can matter more to its rate. ", "r²SCAN+rVV10": 0.9, "rev-vdW-DF2": 0.84, "optB88-vdW": 0.89, "HSE06-D3(BJ)": 0.93, "ωB97M-V": 1.04}, {"member": "aniline", "note": "C₆H₆N* + H₂O → aniline + OH*. In r²SCAN+rVV10 its products lie 0.75 eV above that top, which can matter more to its rate. ", "r²SCAN+rVV10": 0.35, "HSE06-D3(BJ)": 0.32, "ωB97M-V": 0.34}, {"member": "hexyne [3-hexyne]", "note": "C₆H₁₁O* + H₂O → C₆H₁₂O + OH*. In r²SCAN+rVV10 its products lie 0.47 eV above that top, which can matter more to its rate. The C₆H₁₂O that leaves is the enol. The ketone wasn't searched, and may leave sooner. ", "rev-vdW-DF2": 1.47, "optB88-vdW": 1.5, "HSE06-D3(BJ)": 1.59}]}, {"quantity": "the fastest reaction's effective free-energy barrier G at 250 °C and 10 Pa, in eV, such that its rate for a site is (kT/h) exp(−G/kT)"}]}